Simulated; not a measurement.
{"formula": "MoAs2S", "space_group": "C2/m", "property": "band gap", "method": {"name": "HSE06, without phonons or spin–orbit coupling", "program": "dft", "known_error": "In our tests HSE06 closed several narrow gaps, of up to 0.3 eV, and an optical one of 0.75 eV. A zero can also be false where the real crystal has a lower symmetry."}, "notes": ["The calculation keeps the crystal's symmetry, so it could miss a gap that needs orbitals or charges to order, or atoms to pair."], "structure": {"cell": {"a": 16.654, "b": 3.064, "c": 6.314, "beta": 92.68}, "sites": [["Mo", "4i", 0.2446, 0, 0.3222], ["As", "4i", 0.0273, 0, 0.8239], ["As", "4i", 0.1717, 0, 0.9323], ["S", "4i", 0.3542, 0, 0.5819]], "relaxed_in": "r²SCAN", "starting_structure": "a calculated one from the Alexandria database"}, "values": {"band_gap_eV": 0.0}, "ground_state": {"method": "r²SCAN", "program": "dft", "energy_above_hull_meV_per_atom": 62, "band_gap_eV": 0.0, "magnetic_order": "none"}, "run_times": {"this_property": ["HSE06 single point with band energies (8 atoms, 135 k-points, bands at 7 k-points): 32 s on 16 vCPUs (AMD EPYC).", "HSE06 single point (8 atoms, 135 k-points): 18 s on 16 vCPUs (AMD EPYC).", "Together these used 13 vCPU-minutes."]}}